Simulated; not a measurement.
{"formula": "CuAlTeSe", "space_group": "Cc", "property": "point defect", "of": {"defect": "Cu vacancy"}, "method": {"name": "HSE06 supercell at one k-point, with the atoms held where r²SCAN left them after a search in PBEsol, and corrected for its size", "program": "VASP 6.6.1, with our DFT code for the band gap and the permittivities, and pydefect 0.10.1 for the correction"}, "notes": ["Charges from +1 to −1 were calculated, in a supercell of 48 atoms whose images lie 10.8 Å apart. There, at one mean-value k-point, away from Γ, VASP relaxed six defect structures with PBEsol, and then, with r²SCAN, the best at each charge that the defect held. A relaxation stops, often at its first step in the second functional, once it is predicted to gain under 4 meV more in the first or 8 meV in the second, and that gain is counted. One that runs out of steps may have up to 50 meV left. The size correction (after Kumagai and Oba) uses a static permittivity of 9.6 to 9.9 by axis.", "A shallow level's depth isn't the hybrid's own, since the model takes its mass and permittivity from the study in r²SCAN.", "The remaining notes are on the crystal's structure and ground state.", "r²SCAN puts Cu's and Ag's filled d levels too high, so such a compound's gap is typically 0.6 to 1.1 eV too narrow, and can close."], "caution": "Some of these results are doubtful; see the notes after them.", "values": {"host_band_gap_eV": 2.16, "stable_charges": [0, -1], "transition_levels": [{"charges": "0/-1", "above_valence_band_eV": 0.07, "below_conduction_band_eV": 2.09, "kind": "shallow acceptor"}]}, "structure": {"cell": {"a": 8.228, "b": 8.225, "c": 7.037, "beta": 124.99}, "sites": [["Cu", "4a", 0, 0.1375, 0], ["Al", "4a", 0.0245, 0.3869, 0.499], ["Te", "4a", 0.1355, 0.1218, 0.7498], ["Se", "4a", 0.1385, 0.3758, 0.2491]], "relaxed_in": "r²SCAN", "starting_structure": "a calculated one from the Open Quantum Materials Database"}, "ground_state": {"method": "r²SCAN", "program": "our DFT code", "energy_above_hull_meV_per_atom": 16, "magnetic_order": "none"}, "notes_on_the_results": {"notes": ["VASP then ran HSE06 on two of the defect's structures and on the perfect cell, with the atoms held. Those are the states that were stable in r²SCAN or might become so, and the hybrid hasn't tested any other charge. The valence-band top is the perfect cell's highest level, moved by r²SCAN's step from its k-point to the true top, and the gap of 2.2 eV is HSE06's by our DFT code. These values leave out spin–orbit coupling, which narrows the ground state's gap by 0.05 eV.", "As the Fermi level rises through the gap, the defect's charge goes from 0 to −1. (0/−1) is shallow: no deeper state of its hole was found, and a hydrogen-like model with a calculated band mass of 0.47 free-electron masses binds it by roughly 0.068 eV. No positive state was found to be stable in the gap.", "Counting from the valence-band top, the study from r²SCAN's energies, in the same gap, has (0/−1) shallow, about 0.068 eV from the valence-band top by a hydrogen-like model.", "At a charge of −1, its 2 nearest Se (at first 2.44 Å away) move about 0.05 Å inwards, and its 2 nearest Te (at first 2.57 Å away) move about 0.15 Å inwards.", "In HSE06 some of the charge is in a band at a charge of 0, so that state is left out.", "These further numbers aren't settled. A state at a charge of 0 isn't counted, since some of the charge is in a band. If it is counted, then by HSE06's own states, at 0 and −1, (0/−1) lies 0.03 eV above the valence-band top. The energy of so spread a hole depends on the cell. At its one k-point, the perfect crystal's highest filled level lies 0.23 eV below the valence-band top, and the hole gains up to 0.11 eV by exchange with itself."], "on_the_method": {"known_error": "This sort of defect wasn't checked systematically, but donors' levels deeper than 0.1 eV were 0.3 eV from measured ones on average, and anion vacancies' 0.5 eV."}}, "run_times": {"this_property": ["Our DFT code, r²SCAN single point (8 atoms, 60 k-points): 10 s on 4 vCPUs (Intel Xeon).", "Our DFT code, HSE06 single point with band energies (8 atoms, 60 k-points, bands at 3 k-points): 89 s on 16 vCPUs (Intel Xeon).", "Our DFT code, r²SCAN single point with band energies (8 atoms, 100 k-points, bands at 4 k-points): 20 s on 4 vCPUs (Intel Xeon).", "Our DFT code, r²SCAN DFPT Γ-point phonons, permittivity and Born charges with their ground state (8 atoms, 75 k-points, 320-point k-mesh for the density and further k-points of its own for the field's response): 83 s on 16 vCPUs (AMD EPYC).", "pydefect, finite-size charge corrections, 6 runs: 2 to 3 s each on 4 vCPUs, summing to 13 s.", "Its runs, timed or not, include those on the perfect crystal, and the semilocal search for the defect's structures."]}}